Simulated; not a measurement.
{"formula": "SrTa2O3(PO4)2", "space_group": "R-3m", "property": "band gap under pressure", "method": {"name": "r²SCAN, from cells of slightly less and more volume with the shape and atoms relaxed, at 0 K", "program": "dft", "known_error": "In our tests of r²SCAN on nine mostly stiff crystals without moments, the gap's dE/d ln V was on average 1.0 eV from the measured one and its dE/dP 7 meV per GPa, though a soft crystal's error per GPa can be many times that."}, "notes": ["The slopes leave out spin–orbit coupling, which can change them.", "The remaining notes are on the crystal's structure and ground state.", "In a wide-gap oxide of Ti, V, Nb, Ta, Mo or W, the gap in r²SCAN is typically 0 to 15% below the measured edge of absorption, by our tests."], "values": {"gap_slope_with_pressure_meV_per_GPa": 11.8, "gap_slope_with_log_volume_eV": -1.05, "least_direct_gap_slope_with_log_volume_eV": -1.05, "hydrostatic_bulk_modulus_GPa": 88.9}, "structure": {"cell": {"a": 5.268, "c": 27.808}, "sites": [["Sr", "3a", 0, 0, 0], ["Ta", "6c", 0, 0, 0.1272], ["P", "6c", 0, 0, 0.3937], ["O", "6c", 0, 0, 0.3398], ["O", "9d", 0.5, 0, 0.5], ["O", "18h", 0.1594, 0.8406, 0.5866]], "relaxed_in": "r²SCAN", "starting_structure": "a calculated one, made by putting other elements into a structure from the Materials Project or the Crystallography Open Database and relaxing it with the learned potential PET-OMat"}, "ground_state": {"method": "r²SCAN", "program": "dft", "energy_above_hull_meV_per_atom": 32, "band_gap_eV": 3.17, "band_gap_with_spin_orbit_eV": 3.08, "magnetic_order": "none"}, "notes_on_the_results": {"notes": ["With 2% less and more volume (steps of 0.02 in ln V), and the shape and atoms relaxed, the pressure changes by +1.92 and −1.64 GPa, which is a bulk modulus of 88.9 GPa. Each 1% of volume changes a by 0.20% and c by 0.61%.", "The r²SCAN gap changes by +24 meV when squeezed and by −17 meV when stretched, so dE/d ln V is −1.05 eV and dE/dP is 11.8 meV per GPa.", "The gap stays direct, so the least direct gap has nearly the same slope."]}, "run_times": {"this_property": ["r²SCAN relaxation in a fixed cell, 5 runs (16 atoms, 196 k-points): from 8 s (2 steps) to 17 s (5 steps) on 16 vCPUs (AMD EPYC), summing to 59 s.", "r²SCAN single point with band energies, 3 runs (16 atoms, 49 k-points): from 10 s to 12 s (both of those: bands at 26 k-points) on 4 vCPUs (AMD EPYC), summing to 33 s.", "Together these used 18 vCPU-minutes."]}}